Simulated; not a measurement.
{"formula": "SrReN3", "space_group": "C2/c", "property": "effective masses", "method": {"name": "r²SCAN without spin–orbit coupling or phonons, as the bare bands' conductivity masses, averaged over each edge's carriers at 300 K", "program": "The DFT code and BoltzTraP2 26.3.1", "known_error": "We have no test on bands as narrow as its holes', whose masses depend strongly on the functional, and whose real carriers often hop as small polarons, while in our tests the electrons' masses of 12 semiconductors were 8% off HSE06's."}, "notes": ["A carrier's mass is the harmonic mean over directions.", "The distance to the next band is the least at one k-point, among the states within 0.1 eV of the edge.", "Spin–orbit coupling on its heavy atoms can change the masses markedly.", "Coordinates of k are in the reciprocal axes of the conventional cell.", "The remaining notes are on the crystal's structure and ground state.", "The gap in r²SCAN is typically 20 to 30% too narrow, by our tests."], "caution": "Some of these results are doubtful; see the notes after them.", "structure": {"cell": {"a": 10.963, "b": 10.417, "c": 6.166, "beta": 106.34}, "sites": [["Sr", "4e", 0, 0.0921, 0.25], ["Sr", "4e", 0, 0.6829, 0.25], ["Re", "8f", 0.2103, 0.4136, 0.2527], ["N", "8f", 0.1242, 0.1085, 0.6663], ["N", "8f", 0.1372, 0.2679, 0.1664], ["N", "8f", 0.1547, 0.48, 0.4964]], "relaxed_in": "r²SCAN", "starting_structure": "a calculated one from the Materials Project"}, "values": {"electron_mass_mₑ": 2.6, "electron_masses_by_direction_mₑ": {"at 9° from c": 1.4, "along b": 3.2, "at 9° from the normal to the bc plane": 9.1}, "electron_density_of_states_mass_mₑ": 4.5, "effective_density_of_conduction_states_at_300_K_per_cm3": 2.4e+20, "conduction_bottom_at": "near k = (0.52, 0, −0.11)", "distance_to_the_next_conduction_band_eV": 0.03, "hole_mass_mₑ": 7.7, "hole_masses_by_direction_mₑ": {"at 7° from [101]": 5.8, "at 23° from c": 7.1, "along b": 13}, "hole_density_of_states_mass_mₑ": 9.4, "effective_density_of_valence_states_at_300_K_per_cm3": 7.2e+20, "valence_top_at": "near k = (0.11, 0.93, −0.17)", "distance_to_the_next_valence_band_eV": 0.0}, "ground_state": {"method": "r²SCAN", "program": "dft", "energy_above_hull_meV_per_atom": 0, "magnetic_order": "none"}, "notes_on_the_results": {"notes": ["HSE06 puts the valence top at Γ, so the holes' masses may differ from these."]}, "run_times": {"this_property": ["r²SCAN single point with band energies, 5 runs (20 atoms, 36 k-points): from 20 s (bands at 266 k-points) to 43 s (bands at 320 k-points) on 16 vCPUs (Intel Xeon), summing to 2.5 min.", "r²SCAN single point with band energies (20 atoms, 36 k-points, bands at 2 k-points): 6 s on 4 vCPUs (AMD EPYC).", "BoltzTraP2, band interpolation and Boltzmann transport (20 atoms, 11 bands, 558 irreducible k-points): 8 s on 4 vCPUs (Intel Xeon).", "Together these used 40 vCPU-minutes."]}}